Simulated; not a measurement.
{"formula": "CaIrIn4", "space_group": "Pmma", "property": "orbital make-up of the electronic states", "method": {"name": "r²SCAN, with Löwdin's projections of the states", "program": "our DFT code", "known_error": "In our tests on 61 crystals, our DFT code and VASP agreed within 0.05 eV on a centre and 1 point on a share nine times in ten, but another choice of orbitals often changes a share by 10 to 60% of itself, and typically moves a centre by 0.1 eV, or by 0.3 for an early metal's d and 0.7 for a metal's p."}, "notes": ["Our DFT code projects the states on free atoms' orbitals, made orthogonal by Löwdin's method, and our own script averages over energy, so counts and shares are approximate.", "A shell's centre is the mean energy of the middle 80% of its filled states, over all its element's atoms, and its marks are the means around their 10% and 90% points. Its count includes its share of the bonds, so a formally empty shell has one too.", "Energies are from the Fermi level, and states are counted down to −12 eV, or −17 for In 5s and In 5p. A shell may have gaps between its marks, so its centre is a mean and needn't be a level. Weight in a distant band can pull a mark far out, and the centre too.", "Densities of states are of both spins, and are converged to about 5%, except beside narrow peaks and in dips. Those at the Fermi level are averaged over about 0.1 eV, so beside a steep edge they take in its tail.", "The rest of the states lies in shells that aren't named, such as most elements' outer s, or in no orbital, as between the atoms. Most metals' empty p shells aren't projected on, so their neighbours' counts and shares take in part of that weight.", "The empty d shell of Ca is projected on for the shares, and not for the counts.", "The d shell of Ca is wide enough to take in part of the neighbours' states, so its weight at the Fermi level can be too high.", "These states are calculated without spin–orbit coupling, which would split In 5p and Ir 5d."], "structure": {"cell": {"a": 8.701, "b": 4.266, "c": 7.492}, "sites": [["Ca", "2e", 0.25, 0, 0.4016], ["Ir", "2e", 0.25, 0, 0.8058], ["In", "2a", 0, 0, 0], ["In", "2f", 0.25, 0.5, 0.0669], ["In", "4j", 0.0652, 0.5, 0.6855]], "relaxed_in": "r²SCAN", "starting_structure": "a calculated one from the Materials Project"}, "values": {"filled_shells": {"Ir 5d": {"electrons_per_atom": 8.2, "centre_eV": -2.63, "lower_mark_eV": -4.4, "upper_mark_eV": -1.1}, "In 5s": {"electrons_per_atom": 1.1, "centre_eV": -5.75, "lower_mark_eV": -8.9, "upper_mark_eV": -2.2}, "In 5p": {"electrons_per_atom": 2.2, "centre_eV": -3.18, "lower_mark_eV": -7.5, "upper_mark_eV": -0.6}}, "states_at_the_fermi_level_per_eV_per_atom": 0.21, "mean_states_per_eV_per_atom_in_ranges_from_the_fermi_level": {"−1.5 to 0 eV": 0.48, "−0.3 to 0 eV": 0.27, "0 to 0.3 eV": 0.18, "0 to 1.5 eV": 0.31}, "shares_at_the_fermi_level_percent": {"In 5p": 57, "Ir 5d": 16, "Ca 3d": 13, "In 5s": 8, "the rest": 5}, "states_at_the_fermi_level_per_eV_per_atom_of_its_element": {"Ca 3d": 0.17, "Ir 5d": 0.21, "In 5s": 0.025, "In 5p": 0.18}}, "ground_state": {"method": "r²SCAN", "program": "our DFT code", "energy_above_hull_meV_per_atom": 0, "magnetic_order": "none"}, "notes_on_the_results": {"notes": ["Within 1.5 eV of the Fermi level the density of states, per eV and atom and averaged over about 0.1 eV, is highest (0.68) at −1.05 eV. Within 1.5 eV of the Fermi level it is lowest (0.13) at +0.70 eV."]}, "run_times": {"this_property": ["Our DFT code, r²SCAN single point with density of states, 2 runs (12 atoms, 160 k-points, 1,152-point k-mesh for the density of states): 25 to 27 s each on 16 vCPUs (AMD EPYC).", "Of these, the runs added for the analysis of the shells (methods run: r²SCAN) used 6.7 vCPU-minutes.", "Of these, the runs added for the analysis of the Fermi level (methods run: r²SCAN) used 7.2 vCPU-minutes.", "A calculation may also rest on runs that weren't added for it."]}}